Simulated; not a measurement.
{"formula": "Sc5As2P2", "space_group": "Cmce", "property": "magnetic moments under pressure", "method": {"name": "r²SCAN, from cells of slightly less and more volume with the shape and atoms relaxed, at 0 K", "program": "dft", "known_error": "In our tests of r²SCAN on three strongly magnetic metals, the net moment's fall with pressure was within 12% of the measured one in two of them, but three times too small in YFe₂, and in 29 crystals whose d ln m/d ln V was 1 or more, another meta-GGA found no magnetic order in half, and typically differed by a factor of two in the rest."}, "caution": "The crystal's structure or ground state is in some doubt; see the notes after the results.", "values": {"log_moment_slope_with_log_volume": 4.53, "hydrostatic_bulk_modulus_GPa": 91.0}, "structure": {"cell": {"a": 13.343, "b": 7.132, "c": 7.14}, "sites": [["Sc", "4a", 0, 0, 0], ["Sc", "16g", 0.132, 0.1586, 0.3416], ["As", "8d", 0.2014, 0, 0], ["P", "8f", 0, 0.1455, 0.6435]], "relaxed_in": "r²SCAN", "starting_structure": "a calculated one from the Alexandria database"}, "ground_state": {"method": "r²SCAN", "program": "dft", "energy_above_hull_meV_per_atom": 62, "magnetic_order": "ferromagnetic"}, "notes_on_the_results": {"notes": ["With 2% less and more volume (steps of 0.02 in ln V), and the shape and atoms relaxed, in the same magnetic order, the pressure changes by +1.89 and −1.75 GPa, which is a bulk modulus of 91.0 GPa. Each 1% of volume changes a by 0.24%, b by 0.38% and c by 0.38%.", "The integral of the spin density's size, which is 0.26 μB per atom, changes by −9.66% when squeezed and by +8.46% when stretched, so d ln m/d ln V is 4.53. The net moment changes by −0.197 and +0.170 μB per formula unit.", "The remaining notes are on the crystal's structure and ground state.", "DFT often gives a metal weak moments that the real one lacks, so this one's may not be real."]}, "run_times": {"this_property": ["r²SCAN relaxation in a fixed cell, 6 runs (18 atoms, 300 k-points, spin-polarised): from 47 s (1 step) to 88 s (3 steps) on 16 vCPUs, summing to 7.2 min."]}}